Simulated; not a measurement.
{"formula": "Sc5CoAl4", "space_group": "P4/mmm", "property": "Bader charges", "method": {"name": "r²SCAN, with Bader's analysis of the density", "program": "our DFT code", "known_error": "In our tests on over 100 crystals, our DFT code's and VASP's mean charges of an element differed by 0.01 e in the median, and by about 0.3 e at most, in perchlorates, where our DFT code's match a calculation with all the electrons."}, "notes": ["Sites are numbered by element in the order of the structure's list, and are given only where an element's atoms differ by 0.05 e or more.", "A Bader charge is not an oxidation state: in a salt it's usually smaller, and in an alloy it also counts how the atoms share the space.", "Our own script averages the atoms' charges, and gives any maximum of the density on a bond between two like atoms of a non-metal or metalloid to those atoms.", "Electrons between the atoms, as in an electride, count as an atom's unless the density has a maximum there.", "The remaining notes are on the crystal's structure and ground state.", "r²SCAN puts the magnetic metals Cr, Fe and Co too low in energy beside many of their compounds, so one that has been made can seem unstable, most of all where that element is among its competing phases.", "r²SCAN can give a metal moments that are too large, or that the real one lacks, and can choose the wrong order."], "structure": {"cell": {"a": 3.279, "c": 17.245}, "sites": [["Sc", "1a", 0, 0, 0], ["Sc", "2g", 0, 0, 0.207], ["Sc", "2g", 0, 0, 0.4135], ["Co", "1d", 0.5, 0.5, 0.5], ["Al", "2h", 0.5, 0.5, 0.1036], ["Al", "2h", 0.5, 0.5, 0.3103]], "relaxed_in": "r²SCAN", "starting_structure": "a calculated one from the Alexandria database"}, "values": {"mean_charges_e": {"Sc": 1.33, "Co": -1.6, "Al": -1.26}, "charges_of_unlike_sites_e": {"Sc1": 1.28, "Sc2": 1.28, "Sc3": 1.39, "Al1": -1.29, "Al2": -1.23}, "mean_basin_volumes_Å3": {"Sc": 12.2, "Co": 22.1, "Al": 25.6}}, "ground_state": {"method": "r²SCAN", "program": "our DFT code", "energy_above_hull_meV_per_atom": 3, "magnetic_order": "ferromagnetic"}, "run_times": {"this_property": ["Our DFT code, r²SCAN single point with Bader charges (10 atoms, 484 k-points, spin-polarised): 21 s on 16 vCPUs (AMD EPYC)."]}}